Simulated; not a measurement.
{"formula": "NbFeSi", "space_group": "Pnma", "property": "altermagnetism and spin splitting", "method": {"name": "r²SCAN", "program": "The DFT code and BoltzTraP2 26.3.1", "known_error": "Its classing of a given order agreed with a second analysis for all 137 antiferromagnets in our tests, and r²SCAN overstated the largest splitting by 40% in the one metal that we set against photoemission (Yang et al., arXiv:2405.12575)."}, "notes": ["The remaining notes are on the crystal's structure and ground state.", "r²SCAN can give a metal moments that are too large, or that the real one lacks, and can choose the wrong order."], "caution": "The crystal's structure or ground state is in some doubt; see the notes after the results.", "structure": {"cell": {"a": 6.33, "b": 3.517, "c": 7.475}, "sites": [["Nb", "4c", 0.0342, 0.25, 0.1677], ["Fe", "4c", 0.1355, 0.25, 0.5623], ["Si", "4c", 0.2654, 0.25, 0.8683]], "relaxed_in": "r²SCAN", "starting_structure": "a calculated one from the Materials Project"}, "values": {"is_altermagnet": true, "largest_spin_moment_within_a_sphere_μB": 2.35, "wave_type": "d", "mean_splitting_in_the_top_1_eV_of_filled_states_eV": 0.085, "mean_splitting_in_the_bottom_1_eV_of_empty_states_eV": 0.059, "largest_splitting_in_those_filled_states_eV": 0.428, "largest_spin_polarisation_of_a_current_percent": null, "is_clearly_below_other_sorts_of_order": null, "best_other_order_less_best_altermagnet_meV_per_magnetic_atom": 24}, "ground_state": {"method": "r²SCAN", "program": "dft", "energy_above_hull_meV_per_atom": 0, "magnetic_order": "antiferromagnetic"}, "notes_on_the_results": {"notes": ["In the calculated order, spins are parallel out to 3.52 Å, and opposed in all of the Fe–Fe pairs at 4.23 Å and in all at 4.38 Å. The real crystal's pattern can be another.", "It is an altermagnet, of d-wave type. No translation or inversion takes one spin's atoms to the other's, but a twofold screw rotation does. So the two spins' bands are split, with a sign that changes across two surfaces through Γ. Of the orders that were searched, the best that isn't an altermagnet lies 24 meV per Fe higher. That compares the best order of each sort on the structure and k-points of the search's rougher runs, and so leaves out what each gains by relaxing. An order that alternates from cell to cell is no altermagnet. For each of the 7 distinct ways to double the cell, the one that is most like this order was also run, with no atom moved from this order's own relaxed structure. The lowest of those, which alternates across the (101) planes, lies 26 meV per Fe higher. The energy that is given for the best other order counts the lowest of the doubled cells too.", "The splittings leave out spin–orbit coupling, and are between each band and the same band of the other spin at its k-point. A mean splitting is over a mesh of 1,009 k-points that is skewed to keep off the planes where symmetry allows no splitting. The largest splitting found in the top 1 eV of the filled states is 0.43 eV, between −0.60 and −0.17 eV from the Fermi level, at a point near k = (0.28, 0.19, 0.31). Bands are paired in order of energy, which understates a splitting where they cross. By BoltzTraP2, at 300 K and with one relaxation time for both spins, a current is polarised by 2% at most, which is less than the k-mesh resolves. Here k is in the reciprocal axes of the conventional cell.", "The remaining notes are on the crystal's structure and ground state.", "Learned potentials relaxed some other structures of this formula and put them higher, and DFT didn't calculate them, so one may still be lower."]}, "run_times": {"this_property": ["r²SCAN single point with band energies (12 atoms, 540 k-points, bands at 504 k-points, spin-polarised): 41 s on 16 vCPUs (AMD EPYC).", "BoltzTraP2, band interpolation and Boltzmann transport for one spin (12 atoms, 8 bands, 350 irreducible k-points): 5 s on 16 vCPUs (Intel Xeon).", "r²SCAN single point, 8 runs (spin-polarised): from 17 s (12 atoms, 288 k-points) to 55 s (24 atoms, 144 k-points) on 16 vCPUs (AMD EPYC), summing to 4.4 min.", "Together these used 83 vCPU-minutes."]}}